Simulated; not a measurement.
{"formula": "GeBr2F10", "space_group": "P2_1/c", "property": "surface energy and band edges", "of": {"face": "(0 0 1)", "termination": "half a plane of F, with half a plane of F at 0.98 Å, Br at 1.40 Å, F at 1.75 Å, F at 2.54 Å, half a plane of F at 2.92 Å, F at 3.16 Å, Ge at 3.37 Å, F at 3.58 Å, half a plane of F at 3.89 Å and F at 4.20 Å beneath it as cut"}, "method": {"name": "r²SCAN+rVV10 on a slab, with HSE06 for the band edges that are marked so", "program": "dft", "known_error": "In our tests on ten faces, ionisation energies were on average 0.4 eV off in HSE06 and 0.8 in r²SCAN, and up to 1.1 and 1.7 too low (MgO), and seven faces' affinities 0.3 and 0.4 eV off on average, and up to 0.9 and 1.2; the surface energy is untested."}, "notes": ["Layers, chains or molecules can stay where the learned potential left them, with forces under the limit, so the outer atoms' moves are unsure.", "The cut isn't flat, but goes round some atoms.", "The cut breaks no bond between nearest neighbours.", "The slab is bare and stoichiometric. A learned potential (PET-OMat) chose its cut and starting positions, from which r²SCAN+rVV10 relaxed it, with its middle held. A reconstruction may have been missed.", "The remaining notes are on the crystal's structure and ground state.", "The gap of a halide in r²SCAN+rVV10 is typically 25 to 35% too narrow, by our tests."], "values": {"surface_energy_J_per_m2": 0.17, "ionisation_energy_eV": 8.69, "electron_affinity_eV": 5.13, "ionisation_energy_hse06_eV": 9.62, "electron_affinity_hse06_eV": 4.69, "gap_at_face_eV": 3.56, "tensile_surface_stress_averaged_over_directions_N_per_m": 0.1, "outer_atoms_move_out_from_slab_middle_A": {"F": 0.05}}, "structure": {"cell": {"a": 5.045, "b": 12.551, "c": 6.46, "beta": 115.41}, "sites": [["Ge", "2a", 0, 0, 0], ["Br", "4e", 0.317, 0.1374, 0.6628], ["F", "4e", 0.0104, 0.1823, 0.4226], ["F", "4e", -0.0093, 0.0403, 0.7229], ["F", "4e", 0.2873, 0.5979, 0.5358], ["F", "4e", 0.2692, 0.0951, 0.1425], ["F", "4e", 0.4469, 0.7141, 0.9101]], "relaxed_in": "r²SCAN+rVV10", "starting_structure": "a calculated one from the Materials Project", "slab": {"atoms": 104, "thickness_A": 23.3, "surface_cell": {"a": 5.05, "b": 12.55, "gamma": 90.0}}}, "ground_state": {"method": "r²SCAN+rVV10", "program": "dft", "energy_above_hull_meV_per_atom": 0, "magnetic_order": "none"}, "run_times": {"this_property": ["The learned potential PET-OMat, first guess at the structure, which DFT may not use (26 atoms): 20 s on 4 vCPUs (AMD EPYC).", "The learned potential PET-OMat, screening and relaxations of candidate slabs, 4 runs: from 2.2 min (at most 128 atoms, 1 face) to 12 min (at most 128 atoms, 12 faces) on 16 vCPUs (AMD EPYC), summing to 24 min.", "r²SCAN+rVV10 relaxation in a fixed cell, 6 runs (cell with vacuum): from 32 s (52 atoms, 12 k-points, 6 steps) to 2.6 min (104 atoms, 8 k-points, 5 steps) on 16 vCPUs (Intel Xeon), summing to 10 min.", "r²SCAN+rVV10 single point, 3 runs (26 atoms): from 22 s (6 k-points, cell with vacuum) to 43 s (16 k-points, cell with vacuum) on 4 vCPUs (Intel Xeon), summing to 94 s.", "r²SCAN+rVV10 single point, 9 runs: from 13 s (26 atoms, 40 k-points) to 89 s (104 atoms, 8 k-points, cell with vacuum) on 16 vCPUs (Intel Xeon), summing to 6.2 min.", "r²SCAN+rVV10 single point with band energies, 3 runs (cell with vacuum): from 88 s (52 atoms, 16 k-points, bands at 29 k-points) to 2.8 min (104 atoms, 8 k-points, bands at 18 k-points) on 16 vCPUs (Intel Xeon), summing to 6.2 min.", "r²SCAN+rVV10 single point with band energies, 2 runs (26 atoms, bands at 1 k-point): 19 s (12 k-points) and 20 s (20 k-points) on 4 vCPUs (Intel Xeon).", "HSE06 single point with band energies (26 atoms, 12 k-points, bands at 2 k-points): 20 s on 16 vCPUs (Intel Xeon).", "HSE06 single point, 3 runs (cell with vacuum): from 55 s (26 atoms, 6 k-points) to 2.6 min (78 atoms, 3 k-points) on 16 vCPUs (Intel Xeon), summing to 5.9 min.", "Together these used 14 vCPU-hours.", "These runs were for 3 cuts of its faces together."]}}